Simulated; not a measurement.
{"property": "hyperfine couplings of a paramagnetic defect, as ESR and ENDOR would see them", "host": "hexagonal La₂O₃", "formula": "La2O3", "defect": "Ge on a site of La next to Ge on a site of La", "symbol": "Ge_La–Ge_La", "charge": -1, "spin_S": "1/2", "method": "Every coupling is calculated by DFT, and not measured, in the plane-wave PAW program VASP 6.6.1 (a patched build), with the tensors as in Szász, Hornos, Marsman and Gali (Phys. Rev. B 88, 075202). Each is under its method's name: the screened hybrid HSE06; DD-PBE0, an unscreened hybrid with a share of 1/ε∞ = 0.225 of exact exchange (with ε∞ from r²SCAN in our DFT code); the meta-GGA r²SCAN; or the GGA PBEsol. With less exact exchange a trapped carrier tends to spread further. The cell has 120 sites, on r²SCAN's lattice from our DFT code, with the Γ point alone, a cutoff of 400 eV and the PAW files Ge_d_GW, La_GW and O. The starting structure and the spin came from an earlier search over sites, shapes and spins, in r²SCAN and HSE06 in our DFT code. HSE06 relaxed it at that spin, aiming at forces under 0.05 eV/Å. Each method was then made self-consistent at that one structure and spin, from HSE06's orbitals. The contact term includes VASP's perturbative term for the core's polarisation at O, which VASP finds with a GGA's potential in every method. It leaves out the frozen core's polarisation at Ge and La. No quadrupole coupling is given for La, as the field gradient there depends too much on the PAW file or on spin–orbit coupling. The calculation is scalar-relativistic, with no spin–orbit coupling, and so has no g shift and no orbital term. It has no vibrations either. Nuclear spins, moments and abundances are from EasySpin's table, after Stone (IAEA INDC(NDS)-0658 and 0650).", "lab_check": "For nuclei other than transition-metal guests' own, the method passed its check against 73 measured couplings of 45 centres: HSE06's median error in a coupling's size was 7%, with 65 within 30%. DD-PBE0's was 7%, r²SCAN's 10% and PBEsol's 19%. HSE06's median error in 16 measured quadrupole couplings' sizes was 8%, and 58 of 71 centres had the point group of their source's model. Signs weren't checked, and many of the measured values were read from abstracts or from others' tables. Another 8 measured centres have no finished calculation.", "known_error": "In tests in HSE06 on a few centres, the largest coupling of the atom with the most spin changed by up to 7% in a cell twice as large (5 centres, in SiC, AlN, Si₃N₄ and HfO₂), by up to 3% with a higher cutoff and finer grids (9 centres), and by under 1% when relaxed further (10). In the first two of those tests, weaker couplings changed by up to 11% and 6%. All of those were at the Γ point. For five more centres in smaller cells of InGaZnO₄, In₂O₃ and ZnO, three of them at a mean-value point, the higher cutoff and finer grids changed none by over 4%. In narrower gaps the spin reaches further, and the errors are larger: for Se⁺ in Si, in PBEsol, 512 sites on a mesh changed the nearest Si's coupling by about 20%, and a weaker one by over a factor of two. Each PAW file was tested on a few small radicals or free ions, against all-electron X2C in PySCF in the same functional, with the coupling's operator by our own code. Each isotope below has VASP's error in a for the worst test with s-like spin, and for the worst with pure p or d spin, whose a comes from polarisation alone, where there was such a test. Those errors are percentages of the all-electron HSE06 value, and a positive one lies on the side away from zero. With p or d spin, much of r²SCAN's and PBEsol's difference from HSE06 in a is this error in the core's treatment, so b and the atoms' spins compare the functionals more fairly. The field gradients weren't tested in that way. Quadrupole couplings of B, Zn, Ga, Ge and In may be somewhat off. Searching 61 defects again, with three times the random moves, found a lower state at 7 of their 183 stable charges (4%).", "definitions": "Couplings are for H = S·A·I, with the state's whole spin S, and include the sign of the isotope's magnetic moment. The isotropic part a is the contact term. The axial part b is half of the dipolar principal value of largest size, so an axial tensor has a + 2b along its axis and a − b across it. At g = 2, 28.0 MHz splits a line by 1 mT. Vzz is the electric field gradient's principal value of largest size, and η is |Vxx − Vyy|/|Vzz|. In the methods other than HSE06, b and Vzz are from the principal values whose axes lie nearest to HSE06's. An atom's spin is the net spin, in electrons, of all the space that is nearer to it than to any other atom, so a vacancy's is shared among its neighbours. The parts by angular momentum are those within its PAW sphere, which misses much of a diffuse orbital and can take in some of a neighbour's. Places are in Å from the defect's middle. They and the axes are in the Cartesian frame of the primitive cell below. A small v is a vacancy.", "notes": ["In the search this charge was never the lowest, at any Fermi level in the gap, so it would be seen only out of equilibrium, as after light or irradiation."], "structure_in_HSE06": {"in_words": "One Ge lies on a 7-fold site of La, with 3 O at 1.78 to 1.82 Å. One O lies between the sites, with 4 La at 2.30 to 2.56 Å and 3 O at 2.87 to 2.89 Å. One Ge lies 0.42 Å from a 7-fold site of La, with 3 O at 1.93 to 1.97 Å. A 4-fold site of O is empty, 2.26 Å from the Ge, 1.12 Å from the O and 4.53 Å from the Ge. A host's atom between the sites, with an empty site beside it, has sometimes just swung aside, with its bonds whole.", "atoms_as_element_x_y_z_spin": ["Ge 0.60 -0.91 -1.46 0.51", "O 0.50 -0.91 1.91 0.00", "Ge -1.58 2.65 -1.25 0.00", "O 0.86 0.68 -0.71 0.11", "O -0.92 -1.72 -0.89 0.11", "O 2.06 -1.87 -0.95 0.09", "O -1.34 2.51 0.66 0.00", "O -3.30 1.74 -1.02 0.00", "O -1.63 4.60 -1.00 0.00", "La -1.50 -1.98 1.55 0.01", "La 2.50 -2.03 1.56 0.00", "La 0.55 1.40 1.57 0.01", "La 0.48 -0.86 4.47 0.00", "O 0.46 -3.52 3.09 0.00", "O 2.73 0.50 3.04 0.00", "O -1.76 0.50 3.04 0.00", "O 2.73 0.47 -3.21 0.04", "O 0.50 -3.52 -3.18 0.03", "O -3.76 3.97 -3.24 0.00", "O -1.85 0.08 -3.45 0.03", "O 0.88 3.82 -3.15 0.00", "La -1.50 4.80 1.47 0.00", "La -3.44 1.48 1.46 0.00", "La 4.33 -0.76 -1.65 0.00", "O 0.50 -0.86 -5.26 0.02", "La -3.32 -0.71 -1.72 0.00"]}, "spin_on_all_atoms_by_element": {"HSE06": {"Ge": 0.51, "La": 0.04, "O": 0.45}, "DD-PBE0": {"Ge": 0.5, "La": 0.04, "O": 0.46}, "r²SCAN": {"Ge": 0.49, "La": 0.05, "O": 0.46}, "PBEsol": {"Ge": 0.45, "La": 0.06, "O": 0.48}}, "isotopes": {"⁷³Ge": {"I": "9/2", "γ/2π_MHz/T": -1.49, "Q_barn": -0.19, "natural_abundance_percent": 7.73, "tests_on_radicals": {"with s-like spin": {"all_electron_a_in_HSE06_MHz": -209, "VASP's_error_percent": {"HSE06": -3, "r²SCAN": -4, "PBEsol": 0}}, "with pure p spin": {"all_electron_a_in_HSE06_MHz": -60.2, "VASP's_error_percent": {"HSE06": -12, "r²SCAN": -18, "PBEsol": 1}}, "VASP's_error_in_b_in_HSE06_percent": -1}}, "¹⁷O": {"I": "5/2", "γ/2π_MHz/T": -5.774, "Q_barn": -0.0256, "natural_abundance_percent": 0.038, "tests_on_radicals": {"with s-like spin": {"all_electron_a_in_HSE06_MHz": -275, "VASP's_error_percent": {"HSE06": 3, "r²SCAN": 15, "PBEsol": 6}}, "with pure p spin": {"all_electron_a_in_HSE06_MHz": -58.8, "VASP's_error_percent": {"HSE06": 5, "r²SCAN": 69, "PBEsol": 19}}, "VASP's_error_in_b_in_HSE06_percent": 2}}, "¹³⁹La": {"I": "7/2", "γ/2π_MHz/T": 6.061, "Q_barn": 0.2, "natural_abundance_percent": 99.91, "tests_on_radicals": {"with pure d spin": "none", "with s-like spin": {"all_electron_a_in_HSE06_MHz": 2920, "VASP's_error_percent": {"HSE06": -8, "r²SCAN": -11, "PBEsol": -17}}, "VASP's_error_in_b_in_HSE06_percent": -2}}}, "about_the_shells": "No symmetry was imposed on the runs. The approximate point group has those of the crystal's operations that keep the nearby atoms within 0.07 Å (0.2 Å in a flexible network, if its bonds match), and the main spins and their couplings within 15%, in HSE06 or on a mesh if one was run. Spins and tensors are averaged over it, since the supercell and its k-point often have less symmetry than the defect. Where they split like nuclei by more than that, the group found is too low. A shell is the nuclei of one element that lie about as far from the defect's middle and whose principal values match within about 5% of the largest, by symmetry or by chance. Its values are their mean, and its place, neighbours and axis are those of one of them. Only the defect's own atoms, those with the most spin and the most strongly coupled are given, and none that lies nearly as close to the defect's image in the next cell. The values are for one frozen structure, whose spin can be gathered on fewer atoms than ESR finds. A real centre that hops or tunnels between like distortions shows their average, and one on another of the host's sites may differ.", "approximate_point_group": "C1", "shells": [{"nucleus": "⁷³Ge", "count": 1, "role": "the defect's own and the one with the most spin in HSE06", "place_Å": "0.60 -0.91 -1.46", "neighbours": "3 O at 1.78 to 1.82 Å", "spin_on_each_atom": {"HSE06": 0.507, "DD-PBE0": 0.501, "r²SCAN": 0.491, "PBEsol": 0.451}, "spin_in_its_sphere_in_HSE06": {"s": 0.146, "p": 0.16, "d": 0.011}, "isotropic_a_MHz": {"HSE06": -510, "DD-PBE0": -508, "r²SCAN": -502, "PBEsol": -483}, "axial_b_MHz": {"HSE06": -19.8, "DD-PBE0": -19.5, "r²SCAN": -18.9, "PBEsol": -16.3}, "principal_values_in_HSE06_MHz": [-549, -490, -490], "axis_of_b_in_HSE06": "0.05 -0.03 1.00", "quadrupole_coupling_eQVzz/h_MHz": {"HSE06": 16.3, "DD-PBE0": 16.3, "r²SCAN": 15.0, "PBEsol": 15.9}, "η_in_HSE06": 0.29}, {"nucleus": "¹⁷O", "count": 1, "role": "the defect's own", "place_Å": "0.50 -0.91 1.91", "from_the_nearest_atom_with_the_most_spin_Å": 3.38, "neighbours": "4 La at 2.30 to 2.56 Å", "spin_on_each_atom": {"HSE06": 0.0, "DD-PBE0": 0.0, "r²SCAN": 0.0, "PBEsol": 0.001}, "isotropic_a_MHz": {"HSE06": -0.31, "DD-PBE0": -0.29, "r²SCAN": -0.31, "PBEsol": -0.25}, "core's_part_of_a_in_HSE06_MHz": 0.05, "axial_b_MHz": {"HSE06": -0.22, "DD-PBE0": -0.22, "r²SCAN": -0.23, "PBEsol": -0.24}, "principal_values_in_HSE06_MHz": [-0.74, -0.1, -0.08], "axis_of_b_in_HSE06": "0.16 -0.14 0.98", "quadrupole_coupling_eQVzz/h_MHz": {"HSE06": -1.09, "DD-PBE0": -1.1, "r²SCAN": -1.09, "PBEsol": -1.11}, "η_in_HSE06": 0.06}, {"nucleus": "⁷³Ge", "count": 1, "role": "the defect's own", "place_Å": "-1.58 2.65 -1.25", "from_the_nearest_atom_with_the_most_spin_Å": 4.18, "neighbours": "3 O at 1.93 to 1.97 Å", "spin_on_each_atom": {"HSE06": 0.0, "DD-PBE0": 0.0, "r²SCAN": 0.0, "PBEsol": 0.0}, "isotropic_a_MHz": {"HSE06": -0.25, "DD-PBE0": -0.28, "r²SCAN": 0.39, "PBEsol": -1.0}, "axial_b_MHz": {"HSE06": -0.04, "DD-PBE0": -0.04, "r²SCAN": -0.05, "PBEsol": -0.04}, "principal_values_in_HSE06_MHz": [-0.34, -0.22, -0.21], "quadrupole_coupling_eQVzz/h_MHz": {"HSE06": 67.0, "DD-PBE0": 66.2, "r²SCAN": 64.4, "PBEsol": 56.3}, "η_in_HSE06": 0.58}, {"nucleus": "¹⁷O", "count": 1, "place_Å": "-0.92 -1.72 -0.89", "from_the_nearest_atom_with_the_most_spin_Å": 1.82, "neighbours": "1 Ge at 1.82 Å and 3 La at 2.51 to 2.74 Å", "spin_on_each_atom": {"HSE06": 0.107, "DD-PBE0": 0.108, "r²SCAN": 0.108, "PBEsol": 0.109}, "spin_in_its_sphere_in_HSE06": {"s": 0.006, "p": 0.088}, "isotropic_a_MHz": {"HSE06": -51.5, "DD-PBE0": -51.1, "r²SCAN": -55.4, "PBEsol": -48.3}, "core's_part_of_a_in_HSE06_MHz": 14.3, "axial_b_MHz": {"HSE06": -18.0, "DD-PBE0": -18.1, "r²SCAN": -18.2, "PBEsol": -16.9}, "principal_values_in_HSE06_MHz": [-87.4, -33.6, -33.4], "axis_of_b_in_HSE06": "-0.56 -0.35 0.75", "quadrupole_coupling_eQVzz/h_MHz": {"HSE06": -5.36, "DD-PBE0": -5.33, "r²SCAN": -5.14, "PBEsol": -4.97}, "η_in_HSE06": 0.12}, {"nucleus": "¹⁷O", "count": 1, "place_Å": "0.86 0.68 -0.71", "from_the_nearest_atom_with_the_most_spin_Å": 1.78, "neighbours": "1 Ge at 1.78 Å and 2 La at 2.42 to 2.59 Å", "spin_on_each_atom": {"HSE06": 0.106, "DD-PBE0": 0.107, "r²SCAN": 0.107, "PBEsol": 0.108}, "spin_in_its_sphere_in_HSE06": {"s": 0.006, "p": 0.089}, "isotropic_a_MHz": {"HSE06": -43.3, "DD-PBE0": -42.8, "r²SCAN": -47.5, "PBEsol": -39.4}, "core's_part_of_a_in_HSE06_MHz": 14.7, "axial_b_MHz": {"HSE06": -18.3, "DD-PBE0": -18.5, "r²SCAN": -18.7, "PBEsol": -17.3}, "principal_values_in_HSE06_MHz": [-80.0, -25.1, -24.8], "axis_of_b_in_HSE06": "0.20 0.52 0.83", "quadrupole_coupling_eQVzz/h_MHz": {"HSE06": -5.38, "DD-PBE0": -5.34, "r²SCAN": -5.11, "PBEsol": -4.93}, "η_in_HSE06": 0.2}, {"nucleus": "¹⁷O", "count": 1, "place_Å": "2.06 -1.87 -0.95", "from_the_nearest_atom_with_the_most_spin_Å": 1.82, "neighbours": "1 Ge at 1.82 Å and 3 La at 2.55 to 2.63 Å", "spin_on_each_atom": {"HSE06": 0.092, "DD-PBE0": 0.093, "r²SCAN": 0.093, "PBEsol": 0.094}, "spin_in_its_sphere_in_HSE06": {"s": 0.006, "p": 0.074}, "isotropic_a_MHz": {"HSE06": -45.2, "DD-PBE0": -44.9, "r²SCAN": -48.3, "PBEsol": -42.5}, "core's_part_of_a_in_HSE06_MHz": 12.1, "axial_b_MHz": {"HSE06": -15.3, "DD-PBE0": -15.4, "r²SCAN": -15.5, "PBEsol": -14.3}, "principal_values_in_HSE06_MHz": [-75.9, -29.9, -29.8], "axis_of_b_in_HSE06": "0.56 -0.39 0.74", "quadrupole_coupling_eQVzz/h_MHz": {"HSE06": -4.95, "DD-PBE0": -4.92, "r²SCAN": -4.8, "PBEsol": -4.61}, "η_in_HSE06": 0.33}, {"nucleus": "¹³⁹La", "count": 1, "place_Å": "0.55 1.40 1.57", "from_the_nearest_atom_with_the_most_spin_Å": 3.81, "neighbours": "7 O at 2.33 to 2.88 Å", "spin_on_each_atom": {"HSE06": 0.008, "DD-PBE0": 0.008, "r²SCAN": 0.009, "PBEsol": 0.01}, "spin_in_its_sphere_in_HSE06": {"s": 0.001, "p": 0.001, "d": 0.004, "f": 0.001}, "isotropic_a_MHz": {"HSE06": 45.3, "DD-PBE0": 46.2, "r²SCAN": 49.9, "PBEsol": 54.0}, "axial_b_MHz": {"HSE06": 2.97, "DD-PBE0": 3.03, "r²SCAN": 2.96, "PBEsol": 3.35}, "principal_values_in_HSE06_MHz": [51.3, 42.5, 42.2], "axis_of_b_in_HSE06": "-0.23 0.27 0.93"}, {"nucleus": "¹³⁹La", "count": 1, "place_Å": "-1.50 -1.98 1.55", "from_the_nearest_atom_with_the_most_spin_Å": 3.82, "neighbours": "7 O at 2.30 to 2.93 Å", "spin_on_each_atom": {"HSE06": 0.007, "DD-PBE0": 0.007, "r²SCAN": 0.007, "PBEsol": 0.009}, "spin_in_its_sphere_in_HSE06": {"s": 0.001, "p": 0.001, "d": 0.003, "f": 0.001}, "isotropic_a_MHz": {"HSE06": 31.7, "DD-PBE0": 32.4, "r²SCAN": 35.6, "PBEsol": 38.6}, "axial_b_MHz": {"HSE06": 2.47, "DD-PBE0": 2.53, "r²SCAN": 2.5, "PBEsol": 2.86}, "principal_values_in_HSE06_MHz": [36.7, 29.3, 29.2], "axis_of_b_in_HSE06": "-0.18 -0.06 0.98"}], "agreement_between_methods": {"about": "Each is against HSE06. The overlap is 1 − Σ|s − s′|/Σ(|s| + |s′|) over all atoms, and is 1 where their spins are the same. The counts and the mean are over the shells above that have a principal value of 5 MHz or more in HSE06, and the mean is of the changes' sizes, in the principal value whose axis lies nearest to that of HSE06's largest. DD-PBE0 has nearly HSE06's share of exact exchange in this host, so their agreement is little test.", "DD-PBE0": {"overlap_of_the_atoms'_spins": 0.99, "shells_with_the_same_sign_of_a": "6 of 6", "same_strongest_shell": true, "mean_change_in_the_largest_principal_value_percent": 1}, "r²SCAN": {"overlap_of_the_atoms'_spins": 0.98, "shells_with_the_same_sign_of_a": "6 of 6", "same_strongest_shell": true, "mean_change_in_the_largest_principal_value_percent": 6}, "PBEsol": {"overlap_of_the_atoms'_spins": 0.94, "shells_with_the_same_sign_of_a": "6 of 6", "same_strongest_shell": true, "mean_change_in_the_largest_principal_value_percent": 11}}, "host_crystal": {"space_group": "P-3m1", "primitive_cell_Å": ["3.9352 0.0000 0.0000", "-1.9676 3.4080 0.0000", "0.0000 0.0000 6.1270"], "supercell_matrix": [[2, 4, 0], [2, -2, 0], [-1, -2, -2]], "nearest_image_Å": 13.6}, "run_times": ["a rough start in PBEsol or PBEsol+U, an HSE06 relaxation, and the couplings in HSE06 and then in the three other methods, in VASP (120 atoms): 18,481 s on 16 vCPUs (AMD EPYC)."]}